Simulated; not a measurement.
{"reaction": "ZnCl(O2CH) → ZnCl + O2CH", "what": "Loss of O2CH from chloro(formato)zinc as a radical, in the gas", "ligands": {"O2CH": "formato"}, "about": "Each species is calculated as one uncharged molecule in vacuum, in its lowest form found, whatever its form in a real solid, liquid or vapour. Molecules are chosen to fill series, and some have never been made.", "series": ["Loss of X from ZnClX as a radical, in the gas"], "method": {"program": "The DFT code, in Gaussian basis sets, with all electrons and scalar relativity (X2C).", "structures": "Shapes, conformers and spins were searched with the learned potential OrbMol-v2. The lowest few of each spin were then relaxed in PBE0-D3(BJ), which also gave the harmonic vibrations. That used x2c-TZVPPall on C and H, and the energies' basis on other atoms.", "energies": "Single points on those structures, each with a search for lower electronic states, in x2c-TZVPPall (quadruple zeta from K on) with added diffuse functions, and with no counterpoise correction. Open shells are unrestricted, and so is a singlet where that lowers it. Each species has the spin that is lowest in ωB97M-V, which is the main method. ωB97M(2) is a double hybrid.", "CCSD(T)": "On restricted Hartree–Fock orbitals, in x2c-TZVPPall, plus MP2's change on going to x2c-QZVPPall with added diffuse functions. Hf to Hg instead have cc-pwCVTZ-PP and cc-pwCVQZ-PP, with core potentials. The valence is correlated, with any shells just under it, and the rest is frozen. It isn't extrapolated to a complete basis. Where CCSD(T)'s reference wasn't Hartree–Fock's lowest determinant, both runs of MP2 kept that reference, by maximum overlap. ", "thermal_terms": "An ideal gas at 1 bar, of rigid rotors with PBE0-D3(BJ)'s unscaled harmonic vibrations. The entropy of modes under about 100 cm⁻¹ is damped by Grimme's formula. Only one conformer counts, so entropies and free energies of floppy molecules are rough. All the methods share these terms, and the spin–orbit shift.", "charges_and_bond_orders": "Intrinsic charges and spin populations come from the DFT code's own form of intrinsic atomic orbitals, and bond orders are Wiberg–Mayer indices in similar orbitals.", "spin_orbit_coupling": "Only degenerate radicals' first-order lowering is counted, from their PBE0 orbitals, or for a free atom from the DFT code's built-in PBE atom."}, "check_against_measurements": "This reaction counts as unchecked, as the check had too few cases like it. On 36 measured main-group bond enthalpies (nearly all to H, halogens or alkyls, and none of them to Ga or In), ωB97M-V is off by a mean of 10 kJ/mol (3.1%), and passes the marks that were set beforehand.", "check_of_the_search": "Of 139 random reactions that were searched again, with 2.5 times the effort and other random starts, 0 of 263 species and 2 of 32 saddles came out over 4 kJ/mol lower. The largest fall in a barrier was 41 kJ/mol (13%). The reaction enthalpies moved by a mean of 0.1 kJ/mol (0.04%). That leaves out 1 whose repeat hadn't ended.", "doubts": ["Some of these results are doubtful; see the notes after them."], "products_less_reactants": {"enthalpy_at_298_K_kJ_per_mol": {"ωB97M-V": 431.9, "PBE0-D3(BJ)": 401.7, "r²SCAN-D4": 387.8, "ωB97M(2)": 433.9, "CCSD(T)": 453.8}, "agreement": "The 5 values agree on its sign. They span 66 kJ/mol, or 15% of ωB97M-V's.", "its_parts_kJ_per_mol": {"ωB97M-V electronic energy": 449.1, "spin–orbit shift": 0.0, "PBE0-D3(BJ) zero-point energy": -19.8, "heating to 298 K": 2.6}, "PBE0-D3(BJ)_entropy_at_298_K_J_per_mol_K": 165, "ωB97M-V_Gibbs_energy_at_1_bar_kJ_per_mol": {"298 K": 383, "500 K": 348, "700 K": 313}, "D3(BJ)_dispersion's_part_of_PBE0's_value_kJ_per_mol": 4.2}, "the_broken_bond_in_PBE0-D3(BJ)": {"ligand": "O2CH", "binds": "by 2 of its 2 possible donor atoms", "distances_Å": {"Zn–O": [2.017, 2.017]}, "sum_of_those_bonds'_orders": 0.42, "ligand's_intrinsic_charge_e": -0.72, "ligand's_Bader_charge_e": -0.66, "electronic_energy_to_part_the_unrelaxed_fragments_kJ_per_mol": 435, "their_relaxation_afterwards_kJ_per_mol": {"the rest": -2, "the ligand": -15}}, "ceilings_on_the_rate": {"method": "A rough ceiling, as no path was searched: the equilibrium constant, times the rate at which the two products would rejoin if every collision of hard spheres 5 Å across did so, and at most kT/h. A barrier to rejoining, a change of spin or the need to line up makes the real rate lower, perhaps by powers of ten. It's the forward rate alone, in the high-pressure limit, so a small molecule at a reactor's pressure can be far slower, and a surface far faster. The rates aren't checked against measurements, and an error of 10 kJ/mol changes one 8-fold at 300 °C. The methods share their entropies, whose error can be tenfold too, and isn't in the spread.", "200 °C": {"log10_of_the_rate_per_s": {"ωB97M-V": -29.1, "PBE0-D3(BJ)": -25.8, "r²SCAN-D4": -24.2, "ωB97M(2)": -29.3, "CCSD(T)": -31.5}, "spread_across_methods_in_powers_of_ten": 7.3, "in_ωB97M-V": {"set_by": "the products' parting", "ΔH_kJ_per_mol": 432, "log10_of_the_prefactor_of_exp(−ΔH/RT)_per_s": 18.6}}, "300 °C": {"log10_of_the_rate_per_s": {"ωB97M-V": -20.8, "PBE0-D3(BJ)": -18.0, "r²SCAN-D4": -16.8, "ωB97M(2)": -21.0, "CCSD(T)": -22.8}, "spread_across_methods_in_powers_of_ten": 6.0, "in_ωB97M-V": {"set_by": "the products' parting", "ΔH_kJ_per_mol": 431, "log10_of_the_prefactor_of_exp(−ΔH/RT)_per_s": 18.5}}, "400 °C": {"log10_of_the_rate_per_s": {"ωB97M-V": -14.9, "PBE0-D3(BJ)": -12.6, "r²SCAN-D4": -11.5, "ωB97M(2)": -15.1, "CCSD(T)": -16.6}, "spread_across_methods_in_powers_of_ten": 5.1, "in_ωB97M-V": {"set_by": "the products' parting", "ΔH_kJ_per_mol": 431, "log10_of_the_prefactor_of_exp(−ΔH/RT)_per_s": 18.5}}}, "species": [{"species": "ZnCl(O2CH)", "name": "chloro(formato)zinc", "formula": "CHClO2Zn", "spin": "singlet", "starts_relaxed": {"by the learned potential": 24, "by DFT, until clearly higher": 3}, "in_PBE0-D3(BJ)": {"bonds_to_the_centre": [{"ligand": "Cl", "count": 1, "distances_Å": {"Zn–Cl": 2.08}, "bond_order": 0.52, "relaxed_force_constant_N_per_m": 258, "ligand's_intrinsic_charge_e": -0.68}, {"ligand": "O2CH", "count": 1, "binds": "by 2 of its 2 possible donor atoms", "distances_Å": {"Zn–O": [2.017, 2.017]}, "sum_of_those_bonds'_orders": 0.42, "ligand's_intrinsic_charge_e": -0.72}], "angles_degrees": {"Cl–Zn–O": [147], "O–Zn–O": [66]}, "centre's_charge_e": {"intrinsic": 1.4, "Bader": 1.23}, "dipole_moment_D": 2.46, "highest_filled_level_eV": -8.79, "orbital_gap_eV": 7.54, "zero_point_energy_kJ_per_mol": 65.5, "entropy_at_298_K_J_per_mol_K": 327, "strongest_harmonic_infrared_bands_[cm⁻¹,km/mol]": [[354, 41], [481, 88], [1309, 45], [1416, 90], [1614, 358]], "atoms_Å": "Zn 0.000 0.000 0.000; Cl -0.200 -0.671 -1.958; O -0.675 1.231 1.449; C 0.224 0.749 2.186; O 1.002 -0.137 1.746; H 0.330 1.103 3.217"}}, {"species": "ZnCl", "name": "zinc monochloride", "formula": "ClZn", "spin": "doublet", "⟨S²⟩_in_ωB97M-V": 0.753, "starts_relaxed": {"by the learned potential": 8, "by DFT, until clearly higher": 1}, "in_PBE0-D3(BJ)": {"bonds_to_the_centre": [{"ligand": "Cl", "count": 1, "distances_Å": {"Zn–Cl": 2.141}, "bond_order": 0.5, "relaxed_force_constant_N_per_m": 191, "ligand's_intrinsic_charge_e": -0.76}], "centre's_charge_e": {"intrinsic": 0.76, "Bader": 0.58}, "centre's_intrinsic_spin_population": 0.76, "dipole_moment_D": 2.68, "highest_filled_level_eV": -6.67, "orbital_gap_eV": 3.07, "zero_point_energy_kJ_per_mol": 2.2, "entropy_at_298_K_J_per_mol_K": 244, "strongest_harmonic_infrared_bands_[cm⁻¹,km/mol]": [[376, 42]], "atoms_Å": "Zn 0.000 0.000 0.000; Cl 0.016 0.738 2.009"}}, {"species": "O2CH", "name": "the neutral radical of the formato ligand", "formula": "CHO2", "smiles": "[O]C=O", "spin": "doublet", "⟨S²⟩_in_ωB97M-V": 0.756}], "notes_on_the_results": {"doubts": ["CCSD(T) is unsure for O2CH, whose T1 diagnostic is 0.050.", "The DFT code warned of O2CH in CCSD(T) (other roots, reference not lowest), so that method's value is less sure."]}, "run_times": ["search over shapes, conformers and spins, with the learned potential OrbMol-v2, 3 runs (2 to 6 atoms): 10 to 21 s each on 4 vCPUs (AMD EPYC).", "PBE0-D3(BJ) relaxations and vibrations, in the DFT code, 3 runs (2 to 6 atoms): 14 to 198 s each on 4 vCPUs (AMD EPYC).", "single points in four functionals, with PBE0's charges and bond orders, in the DFT code, 3 runs (2 to 6 atoms): 10 to 65 s each on 4 vCPUs (AMD EPYC).", "CCSD(T) in a triple-zeta basis, and MP2 in a quadruple-zeta one, in the DFT code (6 atoms): 42 s on 8 vCPUs (AMD EPYC).", "CCSD(T) in a triple-zeta basis, and MP2 in a quadruple-zeta one, in the DFT code, 3 runs (2 to 4 atoms): 9 to 47 s each on 4 vCPUs (AMD EPYC, Intel Xeon).", "PBE0-D3(BJ) single points of the two unrelaxed fragments, in the DFT code (4 atoms): 7 s on 4 vCPUs (AMD EPYC)."]}